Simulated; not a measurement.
{"formula": "SrCl2", "space_group": "Fm-3m", "property": "the optical frequencies, with the atoms that move in each", "method": {"name": "lattice dynamics at Γ, starting from the crystal as relaxed in LDA", "program": "our DFT code", "run_in": "LDA", "as_run": ["Our DFT code calculated the vibrations at Γ by perturbation theory in LDA, for the relaxed crystal."], "in_general": "The harmonic frequencies at the zone centre of the primitive cell are calculated in the ground state's own method and magnetic order, for a metal or an insulator. They leave out the longitudinal shift, anharmonicity and the rest of the zone, so they can't show that a crystal is stable. Against 15 or more crystals' measurements, r²SCAN's and HSE06's highest frequency was typically 2 or 3% off, more if soft. Our DFT code gives the force constants, or VASP the forces on displaced atoms, from which our own scripts take them. The scripts impose the crystal's symmetry and the acoustic sum rule, and find the modes."}, "notes": ["Our DFT code calculated the vibrations at Γ by perturbation theory in LDA, for the relaxed crystal."], "values": {"lowest_optical_vibration_at_Γ_in_cm⁻¹": 155, "highest_vibration_at_Γ_without_the_longitudinal_shift_in_cm⁻¹": 191}, "structure": {"cell": {"a": 6.801}, "sites": [["Sr", "4a", 0, 0, 0], ["Cl", "8c", 0.25, 0.25, 0.25]], "relaxed_in": "LDA", "starting_structure": "a measured one from the Crystallography Open Database"}, "notes_on_the_results": {"notes": ["Optical vibrations at Γ in cm⁻¹, each with the element that has the largest share of its kinetic energy: 155 (×3, 55% Cl), 191 (×3, 100% Cl). In a polar crystal these are the transverse frequencies.", "Each element's frequency in cm⁻¹, if one of its atoms moved in every primitive cell, all in step, with the other atoms held, as a root mean square over sites and directions: Sr 104 and Cl 158. The root mean square of all the frequencies at Γ, with the three acoustic ones as zero, is 142 cm⁻¹."]}, "run_times": {"this_calculation": ["Our DFT code, LDA DFPT Γ-point phonons with their ground state (3 atoms, 5×5×5 k-mesh): 2 s on 4 vCPUs (AMD EPYC)."]}}